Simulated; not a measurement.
{"formula": "Y3ThRu4", "space_group": "R-3m", "property": "Mössbauer parameters", "of": {"nucleus": "99Ru"}, "method": {"name": "r²SCAN", "program": "dft", "known_error": "In our tests its isomer shifts missed 11 measured ones by 0.06 mm/s on average, of a range of 1.9."}, "notes": ["The parameters are for atoms at rest. Velocities are for the γ ray of 89.4 keV. The coupling is eQVzz, for the excited level's tabulated quadrupole moment Q of +231 mb (Stone, IAEA, INDC(NDS)-0833, 2021). A site's number counts its element's sites in the structure's order.", "The isomer shift is against Ru metal, from the density at the nucleus by a straight line that is fitted to the measured shifts of 11 sites. Four of those are complex ions, which we calculated in salts of our own choice. We haven't compared this nucleus's calculated couplings with measured ones.", "Spin–orbit coupling is left out, which can move the gradients at and beside Th. In our tests it moved some heavy elements' by next to nothing, and Bi's in Bi₂Se₃ by over half."], "structure": {"cell": {"a": 4.863, "c": 23.539}, "sites": [["Y", "3a", 0, 0, 0], ["Y", "6c", 0, 0, 0.2537], ["Th", "3b", 0, 0, 0.5], ["Ru", "6c", 0, 0, 0.1271], ["Ru", "6c", 0, 0, 0.3786]], "relaxed_in": "r²SCAN", "starting_structure": "a calculated one from the Alexandria database"}, "values": {"sites": {"Ru1": {"isomer_shift_mm_per_s": -0.23, "quadrupole_coupling_mm_per_s": -0.21, "Vzz_1e21_V_per_m2": -2.74, "asymmetry": 0, "Vzz_axis": "along c (towards a neighbouring Y)"}, "Ru2": {"isomer_shift_mm_per_s": -0.2, "quadrupole_coupling_mm_per_s": 0.33, "Vzz_1e21_V_per_m2": 4.24, "asymmetry": 0, "Vzz_axis": "along c (along its bonds to Th and Y)"}}, "mean_isomer_shift_mm_per_s": -0.21}, "ground_state": {"method": "r²SCAN", "program": "dft", "energy_above_hull_meV_per_atom": 0, "magnetic_order": "none"}, "notes_on_the_results": {"notes": ["By Löwdin's projections, Ru1's d orbitals hold 7.48 electrons, and dxy + dx²−y² − (dxz + dyz)/2 − dz² is −0.04, with z along the axis of Vzz; Ru2's d orbitals hold 7.52 electrons, and dxy + dx²−y² − (dxz + dyz)/2 − dz² is +0.07, with z along the axis of Vzz. These counts move charge from anions to cations, so they compare only between sites with like neighbours, and to about 0.03 electron. A positive imbalance makes Vzz more positive, but uneven p orbitals, which aren't counted, often outweigh it."]}, "run_times": {"this_property": ["r²SCAN single point with electric field gradients, 2 runs (8 atoms): 8 s (1,323 k-points) and 9 s (2,916 k-points) on 16 vCPUs.", "r²SCAN single point (8 atoms, 500 k-points): 22 s on 4 vCPUs (Intel Xeon).", "Together these used 6.0 vCPU-minutes."]}}